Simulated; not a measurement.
{"formula": "PdPtTeO6", "space_group": "P-31c", "property": "relaxed structure and formation energy", "method": {"name": "r²SCAN", "program": "dft", "known_error": "On oxides and halides in our tests, it missed measured formation enthalpies by 0.07 eV per atom and volumes by 1% on average. Its competing phases and elements may have used one too. Put on one zero, their energies agreed within 0.13 meV per atom in nine of ten, but about one magnetic run in fifty ended in another state."}, "notes": ["A learned potential took the relaxation's first steps, and DFT finished it. No distortion of lower symmetry was looked for, except any that an order of spins or orbitals brings, so the crystal may be unstable against one.", "The values with spin–orbit coupling rest on a further run, with no atom moved and the spins started along c. All the others leave it out.", "The hull is built from a list of measured and predicted phases of these elements, in the same method. Most of those were relaxed by a learned potential and then loosely by DFT, which in a few left the potential's cell as it was.", "In our tests the cohesive energies of 22 transition metals missed by 0.4 eV per atom on average, and a compound carries its elements' errors in proportion.", "The formation energy is relative to fcc Pd (ferromagnetic in r²SCAN, unlike the real metal; the moments lower that metal by about 10 meV per Pd atom), fcc Pt, trigonal Te and O₂ molecules.", "Our list of phases has no other structure of this formula, so none was compared.", "r²SCAN can choose the wrong magnetic order, or give one to a crystal that really has none."], "caution": "Some of these results are doubtful; see the notes after them.", "structure": {"cell": {"a": 5.194, "c": 9.192}, "sites": [["Pd", "2b", 0, 0, 0], ["Pt", "2c", "1/3", "2/3", 0.25], ["Te", "2d", "2/3", "1/3", 0.25], ["O", "12i", 0.008, 0.3622, 0.6345]], "relaxed_in": "r²SCAN", "before_relaxation": {"source": "a calculated one from the Alexandria database", "space_group": "P-31c", "cell": {"a": 5.262, "c": 9.298}, "sites": [["Pd", "2b", 0, 0, 0], ["Pt", "2c", "1/3", "2/3", 0.25], ["Te", "2d", "2/3", "1/3", 0.25], ["O", "12i", 0.0058, 0.3612, 0.633]]}}, "values": {"formation_energy_eV_per_atom": -0.737, "energy_above_hull_meV_per_atom": 16, "cohesive_energy_eV_per_atom": 3.97, "band_gap_eV": 1.25, "gap_is_direct": true, "least_direct_gap_eV": 1.25, "density_g_per_cm3": 8.12, "volume_Å3_per_atom": 11.93, "magnetic_order": "antiferromagnetic", "kind_of_order_is_decided_in_this_method": true, "net_moment_μB_per_formula_unit": 0.0, "formation_energy_with_spin_orbit_eV_per_atom": -0.74, "band_gap_with_spin_orbit_eV": 1.22, "dimensions_of_bonding": 3, "is_polar": false, "nearest_neighbours_Å": {"Te–O": 1.95, "Pt–O": 2.01, "Pd–O": 2.23}, "neighbours": {"Pd": "6 O at 2.23 Å [PdO₆ octahedron]", "Pt": "6 O at 2.01 Å [PtO₆ octahedron, angles 80 to 95°]", "Te": "6 O at 1.95 Å [TeO₆ octahedron, angles 83 to 93°]", "O": "1 Te at 1.95 Å, 1 Pt at 2.01 Å and 1 Pd at 2.23 Å"}, "shortest_distances_of_other_pairs_Å": {"Pd–Pt": 3.78}, "lowest_mixture_of_other_formulas": [{"formula": "TeO3", "space_group": "R-3c", "share_of_atoms": 0.444, "formation_energy_eV_per_atom": -0.932, "structure_is_from": "the Materials Project"}, {"formula": "PtO2", "space_group": "Pnnm", "share_of_atoms": 0.333, "formation_energy_eV_per_atom": -0.625, "structure_is_from": "the Materials Project"}, {"formula": "PdO", "space_group": "P4_2/mmc", "share_of_atoms": 0.222, "formation_energy_eV_per_atom": -0.586, "structure_is_from": "the Materials Project"}], "energy_above_that_mixture_meV_per_atom": 16}, "notes_on_the_results": {"notes": ["Through its 6 O, Pd shares corners with 6 Pt and 6 Te. Through its 6 O, Pt shares edges with 3 Te, and corners with 6 Pd. Through its 6 O, Te shares edges with 3 Pt, and corners with 6 Pd.", "The band gap is direct, at L.", "Without a U, the gap in r²SCAN of a compound with moments on an open d shell can be several times too narrow."]}, "run_times": {"relaxation_and_ground_state": ["The learned potential PET-MAD, first guess at the structure, which DFT may not use (18 atoms): 12 s on 4 vCPUs (AMD EPYC).", "r²SCAN single point, 3 runs (18 atoms): from 12 s (48 k-points, spin-polarised) to 17 s (144 k-points, spin-polarised, light settings) on 4 vCPUs (AMD EPYC), summing to 41 s.", "r²SCAN single point, 10 runs (spin-polarised): from 8 s (18 atoms, 144 k-points, light settings) to 77 s (72 atoms, 48 k-points, light settings) on 16 vCPUs, summing to 4.0 min.", "r²SCAN relaxation, 2 runs (18 atoms, spin-polarised): 12 s (48 k-points, 5 steps) and 21 s (144 k-points, 6 steps) on 16 vCPUs (AMD EPYC).", "r²SCAN single point with band energies, 2 runs (18 atoms, 196 k-points, spin-polarised): 22 s (bands at 75 k-points) and 25 s (bands at 76 k-points) on 16 vCPUs (AMD EPYC).", "r²SCAN single point with band energies (18 atoms, 48 k-points, bands at 11 k-points, spin-polarised): 20 s on 4 vCPUs (AMD EPYC).", "r²SCAN+SOC single point with band energies (18 atoms, 48 k-points, bands at 11 k-points): 45 s on 16 vCPUs (AMD EPYC).", "Together these used 1.7 vCPU-hours."]}}